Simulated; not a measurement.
{"formula": "CuAlSe2", "space_group": "I-42d", "property": "the gap and the moments in a hybrid functional", "method": {"name": "a hybrid functional, starting from the crystal as relaxed in r²SCAN", "program": "dft", "settings": {"hybrid": "r2SCANh"}, "run_in": "r²SCANh", "as_run": ["The DFT code calculated the crystal as relaxed in r²SCAN, with no atom moved, in r²SCANh, which has 10% exact exchange at every range, with the rest of exchange and correlation from r²SCAN."], "in_general": "Bands and any moments are made self-consistent in the hybrid from the ground state's magnetic order, with atoms held and without spin–orbit coupling. The less a crystal screens, the more exact exchange it needs. In our tests against 125 nonmagnetic solids' measured gaps, HSE06 was mostly nearer where PBE0 gave under 5 eV, which averaged 0.5 too wide. PBE0 was nearer above. Beyond 6.5 eV both fell short. The DFT code gives the levels and the moments, and our own scripts find the band edges among them."}, "notes": ["The DFT code calculated the crystal as relaxed in r²SCAN, with no atom moved, in r²SCANh, which has 10% exact exchange at every range, with the rest of exchange and correlation from r²SCAN."], "values": {"band_gap_by_r²SCANh_in_eV": 2.2}, "structure": {"cell": {"a": 5.595, "c": 11.049}, "sites": [["Cu", "4a", 0, 0, 0], ["Al", "4b", 0, 0, 0.5], ["Se", "8d", 0.2526, 0.25, 0.125]], "relaxed_in": "r²SCAN", "starting_structure": "a measured one from the Crystallography Open Database"}, "notes_on_the_results": {"notes": ["Band gap (r²SCANh): 2.20 eV, direct, at Γ. r²SCAN's own gap is 1.50 eV, and direct."]}, "run_times": {"this_calculation": ["r²SCANh single point with band energies (8 atoms, 5×5×5 k-mesh, bands at 4 k-points): 88 s on 16 vCPUs (Intel Xeon)."]}}